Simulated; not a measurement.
{"formula": "Dy2O3", "space_group": "C2/m", "property": "point defect", "of": {"defect": "Ca on Dy's site", "site": ["Dy", "4i", 0.4669, 0, 0.1869]}, "method": {"name": "r²SCAN supercell at one k-point, searched from several starting structures in PBEsol, corrected for its size, and set against HSE06's band edges", "program": "VASP 6.6.1, with our DFT code for the band edges and the permittivity, and pydefect 0.10.1 for the correction", "known_error": "Twenty-four acceptors' levels were 0.26 eV from measured ones on average, and mostly too deep, and localised holes were up to 0.8 eV too deep; formation energies were 0.5 eV off for Schottky and Frenkel pairs, nearly all in halides, and a like calculation of neutral oxygen vacancies was 0.8 eV off."}, "notes": ["Aligned by the mean electrostatic potential, HSE06's valence-band top lies 0.72 eV below r²SCAN's, and its conduction-band bottom 0.26 eV above r²SCAN's, whose gap is 4.58 eV with the supercell's settings. The 4f electrons of Dy are held in the core, so any band edge, level or trapping that they would bring is left out. Unless it is said below, a deep level stays put while those edges move, so its depth changes by that edge's shift.", "This Ca has no valence electron left to give once the defect's charge is −1, so at +1 the further holes are on the host's atoms, some of which may have formed a new bond. Only the nearest neighbours are listed, so longer bonds may be left out. HSE06 often makes so wide a gap too narrow, by a few tenths of an eV or, in the widest, by over 2 eV, so levels may lie further from one edge or both than is given, and one just inside the true gap may be missed. The edges' error also passes into the formation energies of charged states, and of those with a shallow or localised carrier.", "The remaining notes are on the crystal's structure and ground state.", "Dy is calculated as trivalent, with its 4f electrons held in the core, so their moment and levels are left out. Its PAW file is pslibrary's, regenerated with an added f projector that was set by agreement with VASP.", "The gap in r²SCAN is usually too narrow, but the 4f levels that are left out, above all Pr's and Tb's, can really lie inside a wide gap, and make the real one narrower still."], "caution": "Some of these results are doubtful; see the notes after them.", "values": {"host_band_gap_eV": 5.56, "stable_charges": [1, 0, -1], "transition_levels": [{"charges": "+1/0", "above_valence_band_eV": null, "below_conduction_band_eV": null}, {"charges": "0/-1", "above_valence_band_eV": 1.04, "below_conduction_band_eV": 4.52, "kind": "hole localised at the defect"}], "formation_energy_with_fermi_level_at_valence_band_top_eV": {"+1": 1.27, "0": 1.37, "-1": 2.41}, "formation_energy_with_fermi_level_in_mid_gap_eV": -0.37, "growth_for_these_energies": {"favours_the_defect": "most", "chemical_potentials_from_elements_at_0_K_eV": {"Ca": -5.34, "Dy": -8.06}, "in_equilibrium_with": ["O₂ gas at 1000 K and 1 bar", "solid CaO from the Materials Project"]}, "unpaired_electrons_outside_4f_shells": {"+1": 0, "0": 1, "-1": 0}, "capture_of_a_carrier": {"charge_before": 0, "captures": "electron", "zero_phonon_line_eV": 4.52, "relaxation_energy_eV": 0.94, "mean_phonon_energy_meV": 51, "huang_rhys_factor": 18.5, "classical_barrier_to_nonradiative_capture_eV": 3.39, "emission_peak_if_radiative_eV": 3.58, "emission_width_at_300_K_eV": 0.59}}, "structure": {"cell": {"a": 13.91, "b": 3.486, "c": 8.596, "beta": 100.07}, "sites": [["Dy", "4i", 0.135, 0, 0.487], ["Dy", "4i", 0.1907, 0, 0.1373], ["Dy", "4i", 0.4669, 0, 0.1869], ["O", "2a", 0, 0, 0], ["O", "4i", 0.0287, 0, 0.6564], ["O", "4i", 0.2941, 0, 0.3764], ["O", "4i", 0.3251, 0, 0.0299], ["O", "4i", 0.3721, 0, 0.7175]], "relaxed_in": "r²SCAN", "starting_structure": "a calculated one from the Open Quantum Materials Database"}, "ground_state": {"method": "r²SCAN", "program": "our DFT code", "energy_above_hull_meV_per_atom": 27, "magnetic_order_without_4f_moments": "none"}, "notes_on_the_results": {"notes": ["Charges from +3 to −1 were calculated, in a supercell of 75 atoms whose images lie 10.2 Å apart. There, at one mean-value k-point, away from Γ, VASP relaxed 14 defect structures with PBEsol, and then, with r²SCAN, the best at each charge that the defect held. A relaxation stops, often at its first step in the second functional, once it is predicted to gain under 4 meV more in the first or 8 meV in the second, and that gain is counted. One that runs out of steps may have up to 50 meV left. The size correction (after Kumagai and Oba) uses a static permittivity of 18 to 28 by axis. Of three sites it is on the one that is lowest at a charge of −1, by 0.00 and 0.01 eV in PBEsol. Its other charges were started only there, and on another site its levels may differ.", "The level (+1/0) isn't settled, since if the localised hole comes out too deep, it comes out too near the valence band. The crossing (+1/−1) doesn't depend on that, and lies 0.57 eV above the valence-band top. At the level (0/−1) the hole is localised on a single O (one with 1 Ca and 4 Dy neighbours). Its energy is taken from the orbital that it empties, in the distorted cell with that orbital filled, since r²SCAN would spread it out, and moves with the valence-band top from r²SCAN to HSE06.", "At a charge of −1, it has 6 O at 2.22 to 2.57 Å, where Dy had 6 O at 2.19 to 2.47 Å. At a charge of +1, it has 6 O at 2.27 to 2.55 Å, where Dy had 6 O at 2.19 to 2.47 Å, and 2 O atoms have moved 0.7 Å off their sites. At a charge of 0 the defect has the localised hole. 66% of its orbital is on one O, with 14% in all on two more O nearby. The first O's bond to Ca, of 2.29 Å, lengthens by 0.09 Å, and its 4 bonds to Dy, of 2.38 to 2.44 Å, lengthen by between 0.03 and 0.10 Å.", "At a charge of 0 the defect can capture an electron from the conduction-band bottom, which frees 4.52 eV. The atoms then move, by 2.7 amu^½ Å in mass-weighted distance, and give 0.94 eV to phonons, so the emission peaks at 3.58 eV. Of that relaxation, 0.36 eV is the correction for the cell's size, mostly for the ions' polarisation beyond it. The motion and its forces are only those within the cell. By the forces that set off that motion, the phonons' mean energy is 51 meV, and so the Huang–Rhys factor is 19. That makes the band 0.52 eV wide at half its height in the cold, and 0.59 eV at 300 K. The two states' parabolas cross 3.4 eV up, which is the classical barrier to capture without light. Any error in HSE06's gap passes into these energies. Stiff modes rule the phonons' mean energy, so the Huang–Rhys factor is a lower bound. In our tests in GaN, this method's emission peaks were 0.15 to 0.9 eV too low.", "By this method a hole also traps itself in the perfect crystal, by 0.50 eV, so no more than the rest of its depth binds it to the defect.", "These numbers aren't settled, and are only for information. Counted from the valence-band top, the runs put the level (+1/0) at 0.10 eV.", "O₂ is taken as no richer than at 1000 K and 1 bar, and all else is at 0 K. With the Fermi level less than 3.15 eV below the conduction-band bottom its energy is below zero, so it would form until it had pushed the Fermi level back.", "The remaining notes are on the crystal's structure and ground state.", "The crystal lies 27 meV per atom above another structure of this formula, one from the Materials Project in space group Ia-3."]}, "run_times": {"this_property": ["Our DFT code, r²SCAN single point (15 atoms, 60 k-points): 9 s on 4 vCPUs (AMD EPYC).", "Our DFT code, HSE06 single point with band energies (15 atoms, 36 k-points, bands at 4 k-points): 94 s on 16 vCPUs (AMD EPYC).", "Our DFT code, r²SCAN single point with band energies (15 atoms, 108 k-points, bands at 4 k-points): 11 s on 4 vCPUs (AMD EPYC).", "Our DFT code, r²SCAN DFPT Γ-point phonons, permittivity and Born charges with their ground state (15 atoms, 60 k-points, 80-point k-mesh for the field's response in a reduced basis, 192-point k-mesh for the sum of the electric susceptibility): 12 min on 16 vCPUs (Intel Xeon).", "pydefect, finite-size charge corrections, 24 runs: 2 to 3 s each on 4 vCPUs (AMD EPYC), summing to 57 s.", "Its runs, timed or not, include those on the perfect crystal, and any on an element, but not those behind its hull of competing phases."]}}